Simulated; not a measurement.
{"formula": "V8Cr2Mn", "space_group": "C2/m", "property": "plasma frequency and Fermi velocity", "method": {"name": "r²SCAN", "program": "The DFT code and BoltzTraP2 26.3.1", "known_error": "In our tests on 28 metals, its plasma frequencies missed the measured ones by 13% in the median and were mostly too high, most of all in the magnets Fe and FeSn, at 1.7 and 2.6 times the measured."}, "notes": ["The sums over the Fermi surface are at 300 K, without spin–orbit coupling. The plasma frequency is Drude's, unscreened. All electrons are taken to have one mean free path λ, which isn't calculated. Correlations that make electrons heavier are left out.", "These are the figures of the magnetic order that is given, and can change much with that order.", "The remaining notes are on the crystal's structure and ground state.", "r²SCAN puts the magnetic metals Cr, Fe and Co too low in energy beside many of their compounds, so one that has been made can seem unstable, most of all where that element is among its competing phases.", "r²SCAN can give a metal moments that are too large, or that the real one lacks, and can choose the wrong order."], "caution": "Some of these results are doubtful; see the notes after them.", "structure": {"cell": {"a": 13.69, "b": 4.181, "c": 4.882, "beta": 90.62}, "sites": [["V", "4i", 0.0903, 0, 0.4433], ["V", "4i", 0.1803, 0, 0.9119], ["V", "4i", 0.277, 0, 0.3769], ["V", "4i", 0.457, 0, 0.2637], ["Cr", "4i", 0.3634, 0, 0.819], ["Mn", "2a", 0, 0, 0]], "relaxed_in": "r²SCAN", "starting_structure": "a calculated one from the Alexandria database"}, "values": {"plasma_frequency_eV": 4.86, "rms_fermi_velocity_1e5_m_per_s": 3.65, "resistivity_times_mean_free_path_1e-16_ohm_m2": 8.79, "lowest_plasma_frequency_eV": 4.51, "highest_plasma_frequency_eV": 5.07, "resistivity_times_mean_free_path_along_best_axis_1e-16_ohm_m2": 8.07, "resistivity_times_mean_free_path_along_worst_axis_1e-16_ohm_m2": 10.4, "spin_polarisation_of_current_percent": 35}, "ground_state": {"method": "r²SCAN", "program": "dft", "energy_above_hull_meV_per_atom": 16, "magnetic_order": "ferrimagnetic", "kind_of_order_is_decided_in_this_method": false}, "notes_on_the_results": {"notes": ["The plasma frequency is 5.07 eV at 17° from the normal to the bc plane, 5.00 along b and 4.51 at 17° from c, with a root mean square of 4.86.", "The resistivity times λ is 8.07 × 10⁻¹⁶ Ω m² at 14° from the normal to the bc plane, 8.26 along b and 10.4 at 14° from c, with a harmonic mean of 8.79.", "The mean plasma frequency is 4.00 eV for the majority spin and 2.77 eV for the minority spin, which add in squares. In these sums the two spins have 0.44 and 0.43 states per eV and atom, with root-mean-square velocities of 4.22 and 2.95 × 10⁵ m/s. With one relaxation time, the current's spin polarisation is 35%, in favour of the majority spin.", "A check of the slopes at some points suggests that the interpolation makes the plasma frequency about 5% too low.", "The remaining notes are on the crystal's structure and ground state.", "The magnetic order is undecided, since the lowest states are too close to rank with confidence."]}, "run_times": {"this_property": ["r²SCAN single point with band energies, 29 runs (11 atoms, 672 k-points, spin-polarised): from 36 s (bands at 164 k-points) to 57 s (bands at 320 k-points) on 16 vCPUs (AMD EPYC), summing to 23 min.", "BoltzTraP2, band interpolation and Boltzmann transport, 3 runs (11 atoms): from 5 s (20 bands, 164 irreducible k-points) to 17 s (22 bands, 1,101 irreducible k-points) on 4 vCPUs (AMD EPYC), summing to 29 s.", "BoltzTraP2, band interpolation and Boltzmann transport, 2 runs (11 atoms, 22 bands): 40 s (3,196 irreducible k-points) and 5.6 min (8,572 irreducible k-points) on 32 vCPUs.", "Together these used 9.5 vCPU-hours."]}}